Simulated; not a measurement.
{"formula": "Sr2RhIr3As4", "space_group": "P-4m2", "property": "Mössbauer parameters", "of": {"nucleus": "193Ir"}, "method": {"name": "r²SCAN", "program": "dft", "known_error": "These runs use the DFT code's usual PAW data, as the ground state did."}, "notes": ["The hyperfine field rests on the calculated magnetic order, leaves out its orbital and dipolar parts, which can be as large, and isn't given as a value. It has hardly been tested at this nucleus, and may be several times off.", "Spin–orbit coupling is left out, which can move the gradients at and beside Ir. In our tests it moved some heavy elements' by next to nothing, and Bi's in Bi₂Se₃ by over half.", "The gradients are those of the magnetic state, whose order, uneven filling of the orbitals or slight distortion can give a site a gradient or an asymmetry that the structure's symmetry forbids."], "caution": "The crystal's structure or ground state is in some doubt; see the notes after the results.", "structure": {"cell": {"a": 4.357, "c": 9.911}, "sites": [["Sr", "2g", 0, 0.5, 0.257], ["Rh", "1a", 0, 0, 0], ["Ir", "1b", 0.5, 0.5, 0], ["Ir", "2g", 0, 0.5, 0.6159], ["As", "1c", 0.5, 0.5, 0.5], ["As", "1d", 0, 0, 0.5], ["As", "2g", 0, 0.5, 0.867]], "relaxed_in": "r²SCAN", "starting_structure": "a calculated one from the Alexandria database"}, "values": {"sites": {"Ir1": {"isomer_shift_mm_per_s": -0.94, "quadrupole_splitting_mm_per_s": -0.72, "Vzz_1e21_V_per_m2": -4.64, "asymmetry": 0, "Vzz_axis": "along c", "contact_hyperfine_field_T": null}, "Ir2": {"isomer_shift_mm_per_s": 0.23, "quadrupole_splitting_mm_per_s": -0.8, "Vzz_1e21_V_per_m2": -5.18, "asymmetry": 0.06, "Vzz_axis": "along c (towards a neighbouring As)", "contact_hyperfine_field_T": null}}, "mean_isomer_shift_mm_per_s": -0.16}, "ground_state": {"method": "r²SCAN", "program": "dft", "energy_above_hull_meV_per_atom": 43, "magnetic_order": "ferromagnetic", "kind_of_order_is_decided_in_this_method": false}, "notes_on_the_results": {"notes": ["The parameters are for atoms at rest. Velocities are for the γ ray of 73 keV. The splitting has the sign of eQVzz, for the ground level's tabulated quadrupole moment Q of +751 mb (Stone, IAEA, INDC(NDS)-0833, 2021). A site's number counts its element's sites in the structure's order.", "At Ir1 the calculation gives a contact hyperfine field of +22.6 T, counted as positive along the crystal's net spin moment.", "At Ir2 the calculation gives a contact hyperfine field of −0.6 T, counted as positive along the crystal's net spin moment.", "By Löwdin's projections in the DFT code, Ir1's d orbitals hold 8.11 electrons, and dxy + dx²−y² − (dxz + dyz)/2 − dz² is −0.24, with z along the axis of Vzz; Ir2's d orbitals hold 8.10 electrons, and dxy + dx²−y² − (dxz + dyz)/2 − dz² is −0.18, with z along the axis of Vzz. These counts move charge from anions to cations, so they compare only between sites with like neighbours, and to about 0.03 electron. A positive imbalance makes Vzz more positive, but uneven p orbitals, which aren't counted, often outweigh it.", "The isomer shift is against Ir metal, from the density at the nucleus by a straight line that is fitted to the measured shifts of 7 sites. So few sites make the known error itself unsure, and five of them are complex ions, which we calculated in salts of our own choice.", "The remaining notes are on the crystal's structure and ground state.", "The magnetic order is undecided, since the lowest states are too close to rank with confidence. DFT often gives a metal weak moments that the real one lacks, so this one's may not be real."]}, "run_times": {"this_property": ["r²SCAN single point with electric field gradients (10 atoms, 2,028 k-points, spin-polarised): 3.2 min on 16 vCPUs (Intel Xeon).", "r²SCAN single point with electric field gradients on a coarser k-mesh as a check (10 atoms, 968 k-points, spin-polarised): 4.9 min on 4 vCPUs (Intel Xeon).", "r²SCAN single point (10 atoms, 512 k-points, spin-polarised): 41 s on 16 vCPUs (AMD EPYC).", "Together these used 82 vCPU-minutes."]}}